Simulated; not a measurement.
{"formula": "Hf7ZrO16", "space_group": "I-4m2", "property": "barrier to an ion's migration", "of": {"ion": "O", "charge": -2, "mechanism": "vacancy", "path": "the easiest that leads in all three directions"}, "method": {"name": "r²SCAN in a supercell, on paths from nudged elastic bands in the learned potential PET-MAD", "program": "The DFT code, with UPET 0.3.1 and ASE 3.30 for the paths", "known_error": "For doubly charged ions in crystals without moments we have compared only four barriers with measurements, which plain r²SCAN missed by 0.1 to 0.3 eV, three of them too low."}, "notes": ["The barrier is the least energy, above the lowest form of one isolated vacancy, at which the hops that were found join into one network in three directions. The energy to make the vacancy, its binding to other defects, and zero-point motion are left out.", "The supercell has 96 atoms and repeats every 10.1 Å, with the crystal's lattice held. The vacancy is made by removing O²⁻, against a uniform background charge, so no polaron goes with it.", "The potential's own values come from structures that the learned potential PET-MAD relaxed and DFT didn't. The potential was trained on r²SCAN, and has no notion of charge.", "The limiting hop is that of DFT's path, and needn't be the one that sets the potential's own barrier.", "An element's sites are numbered in the order in which the structure lists them.", "Fixed settings of the search for hops, unless a run says otherwise: BFGS relaxes the defect's forms to 0.015 eV/Å or for 150 steps, whichever comes first. A band starts with 5 to 9 images between its ends, and has springs of 1 eV/Å² and the improved tangent. FIRE moves it to 0.3 eV/Å or for 25 steps, and then, with its top image climbing and looser limits for the others, to 0.04 eV/Å or for 80 steps. A band that passes a resting place is split there. A top image that hasn't settled is then moved on its own, by BFGS. A hop is given up if its ends relax to other places, if over 0.12 eV/Å is left on its top image, or if an atom jumps over 2.2 Å between images. In a larger cell BFGS relaxes each form and saddle to 0.01 eV/Å or for 110 steps, with a saddle kept from moving along its band. Any band still running 120 minutes into the search is stopped, and so is any relaxation at 180 minutes.", "Fixed settings of DFT's correction of a hop: it takes up to 10 quasi-Newton steps, which start from the potential's force constants and move no atom over 0.2 Å. They end once the next is predicted to change the energy by under 0.02 eV, or 0.06 after the last that is allowed, and that change is added. A saddle whose first forces reach 0.15 eV/Å (rms) is also tested by a step off it, if any step is left.", "The values leave out spin–orbit coupling.", "The remaining notes are on the crystal's structure and ground state.", "The gap in r²SCAN is typically 20 to 30% too narrow, by our tests."], "caution": "Some of these results are doubtful; see the notes after them.", "values": {"barrier_in_all_three_directions_eV": 0.59, "hops_calculated_in_DFT": [{"between": "O1 and O4", "length_Å": 2.59, "saddle_above_the_lowest_form_eV": 0.34}, {"between": "O1 and O2", "length_Å": 2.59, "saddle_above_the_lowest_form_eV": 0.35}, {"between": "O2 and O3", "length_Å": 2.59, "saddle_above_the_lowest_form_eV": 0.36}, {"between": "O4 and O3", "length_Å": 2.6, "saddle_above_the_lowest_form_eV": 0.41}, {"between": "O1 and O4", "length_Å": 2.6, "direction": "along c", "saddle_above_the_lowest_form_eV": 0.57}, {"between": "O1 and O2", "length_Å": 2.6, "direction": "along c", "saddle_above_the_lowest_form_eV": 0.59}, {"between": "O4 and O3", "length_Å": 2.61, "direction": "along c", "saddle_above_the_lowest_form_eV": 0.65}, {"between": "O2 and O3", "length_Å": 2.6, "direction": "along c", "saddle_above_the_lowest_form_eV": 0.68}], "energy_above_the_lowest_form_eV": {"O1": 0.0, "O2": 0.08, "O4": 0.13, "O3": 0.14}, "neighbours_of_the_moving_ion": {"at_the_limiting_saddle": "2 Hf at 1.97 to 2.00 Å and 8 O at 2.65 to 3.02 Å", "nearest_other_atom_there": "Hf at 3.10 Å", "nearest_Hf_there_had_they_not_moved": "1.74 to 1.91 Å", "nearest_Hf_when_it_is_on_its_lattice_site": "4 at 2.05 to 2.39 Å"}, "by_the_learned_potential_alone": {"barrier_in_all_three_directions_without_size_correction_eV": null, "energies_along_the_limiting_hop_without_size_correction_eV": [0.0, 0.28, 0.5, 0.16, 0.09, 0.14, 0.16, 0.15, 0.1], "limiting_hop_bows_by_Å": 0.5}}, "structure": {"cell": {"a": 7.16, "c": 10.412}, "sites": [["Hf", "2a", 0, 0, 0], ["Hf", "4f", 0, 0.5, 0.0005], ["Hf", "8h", 0.2501, 0.7501, 0.25], ["Zr", "2b", 0, 0, 0.5], ["O", "8i", 0.2484, 0, 0.152], ["O", "8i", 0.2504, 0, 0.9021], ["O", "8i", 0.2503, 0, 0.6521], ["O", "8i", 0.2515, 0, 0.4013]], "relaxed_in": "r²SCAN", "starting_structure": "an ordered model of a disordered alloy, made by putting other elements into a structure from the Materials Project or the Crystallography Open Database and relaxing it with the learned potential PET-OMat"}, "ground_state": {"method": "r²SCAN", "program": "dft", "energy_above_hull_meV_per_atom": 45, "magnetic_order": "none"}, "notes_on_the_results": {"notes": ["As the potential relaxes it in this supercell, without DFT, the vacancy is lowest at O1. It is 0.06 eV higher at O2, 0.14 eV higher at O4 and 0.15 eV higher at O3.", "The path passes a resting place that DFT didn't calculate, and that the potential, on a structure that it alone relaxed, puts within 0.09 eV of the lowest form. If DFT had it lower than that form, the barrier would be higher by the difference.", "The barrier isn't corrected for the strain between the defect and its periodic copies, which is often worth 0.1 eV. The potential's correction, from a cell of 192 atoms (14.3 Å), wasn't applied, since not every form and saddle could be followed into that cell.", "In the potential, and before any correction for the cell's size, the limiting hop has a resting place on the way, 0.42 eV below the saddle.", "On the potential's vacancy and saddle, r²SCAN found forces of 0.08 eV/Å (rms). Relaxing them in r²SCAN moved atoms by up to 0.09 Å. That took 1 step for the vacancy and 1 step for the saddle.", "The easiest path, which crosses the crystal along a, or along a like direction in a separate row, takes 0.35 eV, by a calculation that rests partly on structures which only the potential relaxed.", "The potential's own barrier has no value, since the top of a hop that may decide the barrier changes from 0.51 to 0.71 eV between supercells of 96 and 192 atoms. Taken as they stand, its energies give 0.51 eV in this supercell.", "In the supercell the potential has 0.39 eV for the saddle that limits its own easiest path, and on the same structures, with no atom moved, a second potential, PET-OMat, has 0.23 eV.", "The search follows a limited number of forms and hops, and can miss a lower path. Of 24 candidate hops, 9 were followed to a saddle."]}, "run_times": {"this_property": ["The learned potential PET-MAD, relaxations and nudged elastic bands for a vacancy's hops (95 atoms, at least 9 paths, minima and saddles relaxed again with 191 atoms): 40 min on 16 vCPUs (AMD EPYC).", "The learned potential PET-MAD, finite-difference Hessian to precondition DFT's steps, 12 runs (95 atoms): 2.1 to 2.9 min each on 4 vCPUs (AMD EPYC), summing to 30 min.", "r²SCAN single point, 24 runs (95 atoms, 1 k-point, charged cell): 36 to 53 s each on 4 vCPUs (AMD EPYC), summing to 18 min.", "Together these used 14 vCPU-hours."]}}